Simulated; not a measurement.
{"formula": "C10H14Cl4N4Zn", "space_group": "C2/c", "property": "refractive index and optical absorption", "method": {"name": "r²SCAN+rVV10 by independent particles, moved to HSE06's gap, without excitons, local fields, phonons or spin–orbit coupling", "program": "dft", "known_error": "In our tests on three crystals of molecules or rare-gas atoms the refractive index was 6 to 9% too high, partly because their relaxed cells are denser than the measured ones."}, "notes": ["Local fields, which are strong in a molecule or a molecular ion, would lower the index most along its bonds, and can halve the birefringence.", "The onsets rest on HSE06's gap, which is too narrow in such crystals, and leave out excitons, which lower a real edge and so take back much of that error, or reverse it. In our two tests, that gap lay 0.3 and 0.4 eV above the measured edge of absorption.", "Coordinates of k are in the reciprocal axes of the conventional cell.", "The remaining notes are on the crystal's structure and ground state.", "In a crystal of molecules, the gap in r²SCAN+rVV10 was typically 35 to 45% narrower than by G₀W₀ in our tests."], "structure": {"cell": {"a": 7.987, "b": 14.223, "c": 13.291, "beta": 95.98}, "sites": [["Zn", "4e", 0, 0.0411, 0.25], ["C", "8f", 0.0093, 0.2735, 0.475], ["C", "8f", 0.0125, 0.3299, 0.3915], ["C", "8f", 0.0785, 0.4147, 0.1171], ["C", "8f", 0.0854, 0.3012, 0.9463], ["C", "8f", 0.1672, 0.4404, 0.0393], ["N", "8f", 0.0997, 0.2495, 0.8644], ["N", "8f", 0.1682, 0.3847, 0.9567], ["H", "8f", 0.038, 0.187, 0.8569], ["H", "8f", 0.0781, 0.2079, 0.4822], ["H", "8f", 0.087, 0.3076, 0.3322], ["H", "8f", 0.0804, 0.4601, 0.1824], ["H", "8f", 0.1617, 0.2745, 0.807], ["H", "8f", 0.2342, 0.4084, 0.8999], ["H", "8f", 0.2399, 0.5044, 0.0377], ["Cl", "8f", 0.1021, 0.0511, 0.6312], ["Cl", "8f", 0.223, 0.1325, 0.3053]], "relaxed_in": "r²SCAN+rVV10", "starting_structure": "a measured one from the Crystallography Open Database"}, "values": {"refractive_index_at_long_wavelengths": 1.75, "electronic_permittivity": 3.06, "refractive_index_at_589_nm": 1.79, "refractive_index_at_589_nm_by_polarisation": {"at 26° from a": 1.65, "along b": 1.83, "at 20° from c": 1.89}, "birefringence_at_long_wavelengths": 0.22, "birefringence_at_589_nm": 0.242, "abbe_number": 22, "onset_of_direct_absorption_at_1_per_μm_eV": 4.13, "onset_above_band_gap_eV": 0.13, "onset_of_direct_absorption_at_10_per_μm_eV": 4.21, "direct_absorption_at_589_nm_per_μm": 0, "efficiency_of_an_ideal_solar_cell_0.5_μm_thick_by_direct_absorption_percent": 0.0}, "ground_state": {"method": "r²SCAN+rVV10", "program": "dft", "energy_above_hull_meV_per_atom": 166, "magnetic_order": "none"}, "notes_on_the_results": {"notes": ["Every transition is moved up by 0.79 eV, which makes the least direct gap 4.10 eV, as in HSE06. The band gap in HSE06 is 4.00 eV, and without phonons nothing is absorbed between the two.", "The transition across r²SCAN+rVV10's least direct gap, at a point near k = (0.02, 0.35, −0.01), is weak: its Kane energy 2|p|²/m is 0.05 eV, as a mean over polarisations. The first transition at that point whose mean Kane energy is 1 eV or more lies 1.08 eV higher.", "Some polarisation reaches 1 per μm at 4.10 eV, and at 4.40 eV all of them do, a spread of 0.30 eV. The first polarisation lies at 46° from c and the last at 37° from a, 86° apart.", "Up to 11 eV, the mean ε₂, smoothed by 0.1 eV, has 5 peaks, of which the lowest in energy and the most prominent are 2.5 at 4.4 eV, 2.8 at 5.6 eV, 1.9 at 6.6 eV and 2.6 at 7.6 eV.", "The remaining notes are on the crystal's structure and ground state.", "Its volume ends 9% smaller than in the measured structure from which it began. The calculation leaves out thermal and zero-point expansion."]}, "run_times": {"this_property": ["HSE06 single point with band energies (66 atoms, 12 k-points, bands at 4 k-points): 58 s on 32 vCPUs (Intel Xeon).", "r²SCAN+rVV10 single point with independent-particle optics (66 atoms, 24 k-points, 12-point k-mesh for the optics, 286 bands, k·p interpolation between the k-points): 74 s on 16 vCPUs (Intel Xeon).", "r²SCAN+rVV10 single point with independent-particle optics (66 atoms, 24 k-points, 1 k-point for the optics, 96 empty bands): 60 s on 16 vCPUs (Intel Xeon).", "Together these used 67 vCPU-minutes."]}}